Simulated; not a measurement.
{"formula": "Zn2Ni3O8", "space_group": "C2/m", "property": "Seebeck coefficient against doping and temperature", "of": {"carriers": "holes"}, "method": {"name": "Boltzmann equation at a constant relaxation time, on r²SCAN+U's bands with spin–orbit coupling", "program": "The DFT code and BoltzTraP2 26.3.1", "known_error": "In our only tests with gaps over 1 eV in r²SCAN, on three oxides and TiCoSb, whose gaps reach 2.2 eV, it fell short of all 14 measured coefficients, typically by a third."}, "notes": ["BoltzTraP2 interpolated the bands from 355 k-points that symmetry leaves distinct, and misses further points near the edges by about 1 meV.", "Each mass is that of one parabolic band with as many holes and the same conductivity or Seebeck coefficient. Those are of the holes alone, and count the undoped crystal's own among them.", "The values without an axis are for grains of all orientations side by side. In so low a symmetry the axes are the conductivity's principal ones, which are found anew at each doping and temperature.", "While one sign of carrier conducts, the coefficient depends on how the relaxation time changes with energy, and not on its length. The second set of values has scattering in proportion to the density of states, which in doped crystals missed measurements by more, nearly always falling short, and sometimes had the wrong sign.", "Doping only moves the Fermi level in the static crystal's bands, which is crude at 10²¹ per cm³. Phonon drag and polarons are left out, and whether the crystal can be so doped or so heated isn't calculated.", "The remaining notes are on the crystal's structure and ground state.", "In a compound of low-spin Fe, Co or Ni without moments, the gap in r²SCAN+U can be too wide as well as too narrow."], "caution": "Some of these results are doubtful; see the notes after them.", "values": {"net_doping_per_cm3": [1e+18, 1e+19, 1e+20, 1e+21], "seebeck_coefficient_microvolt_per_K": {"300 K": [700, 502, 305, 118], "600 K": [762, 566, 368, 171], "900 K": [7, 534, 402, 206]}, "seebeck_coefficient_with_scattering_by_density_of_states_microvolt_per_K": {"300 K": [667, 469, 274, 98], "600 K": [732, 537, 339, 143], "900 K": [45, 511, 372, 174]}, "seebeck_coefficient_by_axis_microvolt_per_K": {"best conducting": {"300 K": [706, 507, 310, 122], "600 K": [766, 569, 370, 173], "900 K": [314, 569, 400, 201]}, "second": {"300 K": [689, 490, 293, 106], "600 K": [747, 551, 353, 156], "900 K": [-272, 501, 390, 194]}, "third": {"300 K": [702, 504, 307, 121], "600 K": [786, 607, 410, 228], "900 K": [-329, 353, 481, 295]}}, "conductivity_over_relaxation_time_1e18_per_ohm_m_s": {"300 K": [0.0094, 0.094, 0.93, 8.5], "600 K": [0.0077, 0.077, 0.77, 7.1], "900 K": [0.026, 0.065, 0.6, 5.6]}, "conductivity_over_relaxation_time_by_axis_1e18_per_ohm_m_s": {"best conducting": {"300 K": [0.018, 0.18, 1.8, 17], "600 K": [0.016, 0.16, 1.6, 15], "900 K": [0.039, 0.13, 1.2, 11]}, "second": {"300 K": [0.0086, 0.085, 0.84, 7.2], "600 K": [0.0063, 0.063, 0.62, 5.5], "900 K": [0.026, 0.051, 0.46, 4.1]}, "third": {"300 K": [0.0012, 0.012, 0.12, 1.1], "600 K": [0.0011, 0.011, 0.11, 1.1], "900 K": [0.014, 0.015, 0.12, 1.2]}}, "undoped_seebeck_coefficient_microvolt_per_K": {"600 K": -264, "900 K": -186}, "undoped_seebeck_coefficient_with_scattering_by_density_of_states_microvolt_per_K": {"600 K": -321, "900 K": -132}, "undoped_seebeck_coefficient_by_axis_microvolt_per_K": {"best conducting": {"600 K": 192, "900 K": 146}, "second": {"600 K": -640, "900 K": -472}, "third": {"600 K": -591, "900 K": -393}}, "undoped_conductivity_over_relaxation_time_1e18_per_ohm_m_s": {"600 K": 0.00054, "900 K": 0.027}, "undoped_conductivity_over_relaxation_time_by_axis_1e18_per_ohm_m_s": {"best conducting": {"600 K": 0.00071, "900 K": 0.035}, "second": {"600 K": 0.00058, "900 K": 0.029}, "third": {"600 K": 0.00033, "900 K": 0.016}}, "undoped_carriers_of_each_sign_per_cm3": {"600 K": 2.6e+16, "900 K": 1.7e+18}, "fermi_level_below_the_valence_band_top_eV": {"300 K": [-0.15, -0.09, -0.03, 0.05], "600 K": [-0.35, -0.24, -0.11, 0.02], "900 K": [-0.52, -0.4, -0.22, -0.03]}, "conductivity_mass_in_electron_masses": {"300 K": [3.0, 3.0, 3.0, 3.3], "600 K": [3.6, 3.6, 3.7, 4.0], "900 K": [4.6, 4.6, 4.7, 5.0]}, "seebeck_mass_in_electron_masses": {"300 K": [5.0, 5.0, 4.9, 4.4], "600 K": [4.1, 4.1, 4.0, 3.7], "900 K": [3.6, 3.6, 3.6, 3.4]}, "highest_power_factor_over_relaxation_time_1e10_W_per_m_K2_s": {"300 K": 13, "600 K": 21, "900 K": 24}, "doping_at_that_power_factor_per_cm3": {"300 K": 5e+20, "600 K": 9e+20, "900 K": 1e+21}, "seebeck_coefficient_at_that_power_factor_microvolt_per_K": {"300 K": 168, "600 K": 181, "900 K": 206}, "gap_of_these_bands_eV": 1.06}, "structure": {"cell": {"a": 9.675, "b": 5.577, "c": 4.802, "beta": 103.52}, "sites": [["Zn", "4i", 0.2908, 0, 0.8847], ["Ni", "2a", 0, 0, 0], ["Ni", "4h", 0, 0.2516, 0.5], ["O", "4i", 0.1011, 0, 0.3791], ["O", "4i", 0.392, 0, 0.5816], ["O", "8j", 0.1132, 0.2262, 0.8712]], "relaxed_in": "r²SCAN+U (U = 2.4 eV on Ni)", "starting_structure": "a calculated one from the Alexandria database"}, "ground_state": {"method": "r²SCAN+U", "program": "dft", "energy_above_hull_meV_per_atom": 81, "magnetic_order": "none"}, "notes_on_the_results": {"notes": ["The undoped crystal's own electrons and holes change the coefficient by 10 μV/K or more up to 10¹⁹ per cm³ at 900 K, and the second set's often at heavier doping and lower temperature too. Those values hang on the gap, and on giving electrons and holes the same relaxation time. HSE06 gives these bands a gap of 2.32 eV.", "The bands have a gap of 1.06 eV, against a gap of 1.06 eV without spin–orbit coupling.", "Within 0.3 eV of their top, the valence bands have maxima at Γ (one valley) and at Γ (one valley, 0.27 eV lower).", "The undoped values hang on the gap, and the coefficient above all on the assumption that electrons and holes have the same relaxation time. At 600 K they hold only for a perfect crystal, since a real one's defects can outnumber so few carriers. At 300 K the gap is too wide for the sums to give them.", "The highest power factor is sought among the dopings of 10¹⁷ to 10²¹ per cm³ that give the coefficient the carriers' own sign, and leave the Fermi level within 0.5 eV of the gap. At 900 K it is still rising at one of those limits."]}, "run_times": {"this_property": ["r²SCAN+U+SOC single point with band energies, 3 runs (13 atoms, 64 k-points): from 22 s (bands at 94 k-points) to 27 s (bands at 147 k-points) on 16 vCPUs (AMD EPYC), summing to 75 s.", "BoltzTraP2, band interpolation and Boltzmann transport (13 atoms, 11 bands, 355 irreducible k-points): 8 s on 4 vCPUs (AMD EPYC).", "BoltzTraP2, band interpolation and search for valleys (13 atoms, 11 bands, 355 irreducible k-points): 4 s on 4 vCPUs (AMD EPYC).", "Together these used 21 vCPU-minutes."]}}